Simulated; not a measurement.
{"material": "amorphous Y₂O₃", "defect": "C in place of Y", "method": "These results are calculated by density functional theory, in the hybrid HSE06 unless a key names another functional. The film is modelled by 6 periodic cells, with no surface, which were chosen from 12 for a low energy and a wide gap. First the learned potential PET-MAD-S 1.6 quenched them from the melt at about 600 K/ps, with springs to keep hot anions from pairing. r²SCAN then aged each by keeping whichever of over 100 local disturbances lowered it, and r²SCAN+rVV10 relaxed it to zero stress. Plain r²SCAN then relaxed its atoms once more. Each site is a random Y atom of a cell. The film only relaxes about the defect, and isn't melted or annealed with it, so an impurity that was there during growth may be bonded otherwise. Our plane-wave PAW DFT code relaxed each charge at fixed volume and spin, first in r²SCAN (500 eV) from distorted starts and from the neighbouring charges' structures, and then in HSE06 (450 eV) from the best of those, at the k-point (¼, ¼, ¼), with Γ too for the band edges. Spin–orbit coupling and zero-point motion are left out. Charged cells have Kumagai and Oba's correction, and vertical levels that of Gake et al., both in our own code, with the film's dielectric constants from perturbation theory in r²SCAN, at Γ in one to three of its cells.", "known_error": "In our tests, mostly on vacancies, H and main-group guests in oxides and nitrides, a site's thermodynamic level in HSE06 moved by 0.05 eV in VASP at the same structures (root mean square), by 0.2 in a cell four times as large, and by 0.2 with 60% more starts, which moved a mean of six sites by 0.1. Most hardly moved, and a few by 1 eV or more. Those starts moved HSE06's vertical levels by 0.4 eV, and formation energies in both HSE06 and r²SCAN by 0.2, apart from two sites in Si₃N₄. Where we compared them, HSE06's gaps of such cells lay from about 1.5 eV under measured ones (SiO₂ and AlN) to about 1 over (Nb₂O₅), so whether a level near an edge is in a real film's gap isn't settled.", "check_against_measurements": "In HSE06, eleven vertical levels in amorphous oxides were 0.9 eV from measured absorption, photoemission and detrapping energies (root mean square), which misses our bar of 0.6, though an absorption also has the attraction that these leave out. The error in a change was 1.2 eV, against 2.1 for predicting none. HSE06's thermodynamic levels in two silicate glasses failed against redox potentials in melts: under 80% of pairs were in order, and changes were worse than predicting none. A melt compensates each charge and these cells don't, and the errors follow the defect's charge, by about 1 eV for each unit.", "definitions": "A level is the Fermi level at which two relaxed charges are equal in energy, whatever barrier lies between them. A vertical level keeps the atoms of its first charge, and has no attraction between electron and hole. Each method's edges are its own highest filled and lowest empty levels of the same cell with nothing added. They can be tail states, and they and the film's own traps can lie on the miscoordinated atoms that a fast quench leaves. U is the level at which a charge gains an electron less that at which it loses one. It is given only at sites where every carrier is on or beside the defect, and the spin on the C changes in both steps with no bond between anions made or broken, so its mean needn't be the difference of the mean levels. A carrier counts as spread if under about half of it lies in a sphere of 15 atoms' volume. So small a cell can't hold a shallow, hydrogen-like state. A state with no unpaired electron is spin-restricted. Each method has its own state of each charge, which is the lowest that it found, except that one with a spread carrier has to be 0.7 eV lower to count, and one with a carrier trapped elsewhere 0.5 eV. Charges that weren't tried can be lower, as the film itself can trap further carriers. A bond is any contact within 0.45 Å of the covalent radii's sum that no third atom bridges at over 80°. Formation energies have the Fermi level at the method's own valence edge, and exchange atoms with graphite and hcp Y. They leave out what the glass itself gained, where undoing the defect shows a gain. If the C held all the change, its formal valence would be the charge plus 3.", "charges_tried": ["+1", "0", "−1"], "sites": 5, "further_sites_left_out_as_their_cells_began_to_crystallise_in_the_search": ["site 1 of 6"], "levels": [{"charges": "+1/0", "above_valence_edge_in_hse06_ev": {"mean": 4.48, "standard_deviation": 0.45, "sites": 5}, "below_conduction_edge_in_hse06_ev": {"mean": 0.68, "standard_deviation": 0.35, "sites": 5}, "above_valence_edge_by_site_in_hse06_ev": [4.95, 4.98, 4.25, 4.08, 4.12], "above_valence_edge_in_r2scan_ev": {"mean": 3.52, "standard_deviation": 0.38, "sites": 5}}, {"charges": "0/−1", "above_valence_edge_in_hse06_ev": {"mean": 2.36, "standard_deviation": 0.37, "sites": 5}, "below_conduction_edge_in_hse06_ev": {"mean": 2.8, "standard_deviation": 0.45, "sites": 5}, "above_valence_edge_by_site_in_hse06_ev": [2.09, 1.95, 2.87, 2.56, 2.32], "above_valence_edge_in_r2scan_ev": {"mean": 1.63, "standard_deviation": 0.33, "sites": 5}}, {"charges": "+1/−1", "above_valence_edge_in_hse06_ev": {"mean": 3.42, "standard_deviation": 0.14, "sites": 5}, "below_conduction_edge_in_hse06_ev": {"mean": 1.74, "standard_deviation": 0.12, "sites": 5}, "above_valence_edge_by_site_in_hse06_ev": [3.52, 3.47, 3.56, 3.32, 3.22], "above_valence_edge_in_r2scan_ev": {"mean": 2.58, "standard_deviation": 0.14, "sites": 5}}], "vertical_levels": [{"from_charge": "0", "to_charge": "+1", "above_valence_edge_in_hse06_ev": {"mean": 1.1, "standard_deviation": 1.26, "sites": 5}, "below_conduction_edge_in_hse06_ev": {"mean": 4.05, "standard_deviation": 1.28, "sites": 5}, "above_valence_edge_by_site_in_hse06_ev": [2.47, -0.21, 1.79, 1.73, -0.26], "notes_on_hse06": ["At 2 of the 5 sites it lies within the valence band."]}, {"from_charge": "0", "to_charge": "−1", "above_valence_edge_in_hse06_ev": {"mean": 4.13, "standard_deviation": 0.07, "sites": 2}, "below_conduction_edge_in_hse06_ev": {"mean": 1.07, "standard_deviation": 0.2, "sites": 2}, "above_valence_edge_by_site_in_hse06_ev": [null, 4.08, null, null, 4.17], "notes_on_hse06": ["At 3 of the 5 sites there is no value, as a carrier lay away from the defect, the orbital nearest the gap wasn't the defect's, the changed state wasn't found on it, or a calculation failed. The mean leaves such sites out."]}, {"from_charge": "−1", "to_charge": "0", "above_valence_edge_in_hse06_ev": {"mean": 0.4, "standard_deviation": 0.17, "sites": 5}, "below_conduction_edge_in_hse06_ev": {"mean": 4.76, "standard_deviation": 0.21, "sites": 5}, "above_valence_edge_by_site_in_hse06_ev": [0.35, 0.28, 0.56, 0.2, 0.59]}], "u_by_charge_in_hse06_ev": {"0": {"mean": -2.12, "standard_deviation": 0.77, "sites": 5}}, "states_in_hse06": [{"charge": "+1", "sites_where_it_is_the_lowest_of_the_charges_tried_somewhere_in_the_gap": 5, "sites_by_unpaired_electrons": {"0": 5}, "bonds_of_the_added_C": {"O": {"mean_number": 3.0, "mean_length_angstrom": 1.28}}, "formation_energy_in_r2scan_ev": {"mean": 5.14, "standard_deviation": 0.5, "sites": 5}}, {"charge": "0", "sites_by_where_its_carriers_lie": {"on or beside the defect": 5}, "sites_where_it_is_the_lowest_of_the_charges_tried_somewhere_in_the_gap": 0, "sites_by_unpaired_electrons": {"1": 5}, "sites_by_element_with_most_spin": {"C": 5}, "spin_on_the_added_C_where_the_state_has_unpaired_electrons": {"mean": 0.61, "standard_deviation": 0.02, "sites": 5}, "bonds_of_the_added_C": {"O": {"mean_number": 2.6, "mean_length_angstrom": 1.33}}, "formation_energy_in_r2scan_ev": {"mean": 8.66, "standard_deviation": 0.37, "sites": 5}}, {"charge": "−1", "sites_by_where_its_carriers_lie": {"on or beside the defect": 5}, "sites_where_it_is_the_lowest_of_the_charges_tried_somewhere_in_the_gap": 5, "sites_by_unpaired_electrons": {"0": 5}, "bonds_of_the_added_C": {"O": {"mean_number": 2.0, "mean_length_angstrom": 1.3}, "Y": {"mean_number": 1.2, "mean_length_angstrom": 2.76}}, "formation_energy_in_r2scan_ev": {"mean": 10.3, "standard_deviation": 0.38, "sites": 5}}], "film": {"cells": 6, "atoms_in_a_cell": {"O": 63, "Y": 42}, "atoms_of_all_its_cells_by_number_of_bonds_in_r2scan": {"O": {"3": 35, "4": 296, "5": 45, "6": 2}, "Y": {"5": 39, "6": 160, "7": 53}}, "density_in_r2scan_rvv10_g_per_cm3": 5.09, "static_dielectric_constant_in_r2scan": 17.94, "electronic_dielectric_constant_in_r2scan": 3.91, "gap_in_hse06_ev": 5.2, "gap_in_r2scan_ev": 4.19, "cells_found_to_trap_one_hole_stably_with_nothing_added_in_hse06": "6 of 6", "level_of_that_hole_above_valence_edge_in_hse06_ev": {"mean": 0.88, "standard_deviation": 0.12, "sites": 6}, "cells_found_to_trap_one_electron_stably_with_nothing_added_in_hse06": "6 of 6", "level_of_that_electron_above_valence_edge_in_hse06_ev": {"mean": 4.74, "standard_deviation": 0.13, "sites": 6}}, "run_times": ["a batch of r²SCAN relaxations in our DFT code, 126 runs (105 atoms): 16 to 970 s each on 16 vCPUs (AMD EPYC, Intel Xeon).", "a batch of r²SCAN single points in our DFT code, 6 runs (105 atoms): 10 to 14 s each on 16 vCPUs (AMD EPYC).", "a batch of HSE06 relaxations in our DFT code, 35 runs (105 atoms): 95 to 1,084 s each on 16 vCPUs (AMD EPYC, Intel Xeon).", "a batch of HSE06 single points in our DFT code, 12 runs (105 atoms): 34 to 555 s each on 16 vCPUs (AMD EPYC)."]}